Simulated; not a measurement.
{"formula": "C9H20N2O4", "space_group": "P2_1", "property": "effective masses", "method": {"name": "r²SCAN+rVV10 without spin–orbit coupling or phonons, as the bare bands' conductivity masses, averaged over each edge's carriers at 300 K", "program": "The DFT code and BoltzTraP2 26.3.1"}, "notes": ["A carrier's mass is the harmonic mean over directions.", "The distance to the next band is the least at one k-point, among the states within 0.1 eV of the edge.", "Values are capped at 50 mₑ. A heavier mass is only rough, and the interpolation's noise can make it far too light.", "Coordinates of k are in the reciprocal axes of the conventional cell.", "The remaining notes are on the crystal's structure and ground state.", "In a crystal of molecules, the gap in r²SCAN+rVV10 was typically 35 to 45% narrower than by G₀W₀ in our tests."], "values": {"electron_mass_mₑ": 3.7, "electron_masses_by_direction_mₑ": {"along c": 1.8, "along b": 4.4, "normal to the bc plane": 36}, "electron_density_of_states_mass_mₑ": 4.1, "effective_density_of_conduction_states_at_300_K_per_cm3": 2.1e+20, "conduction_bottom_at": "zone-boundary point k = (0.5, 0, 0)", "distance_to_the_next_conduction_band_eV": 0.04, "hole_mass_mₑ": 11, "hole_masses_by_direction_mₑ": {"along a": 5.7, "along b": 9.7, "normal to the ab plane": "over 50"}, "hole_density_of_states_mass_mₑ": 13, "effective_density_of_valence_states_at_300_K_per_cm3": 1.1e+21, "valence_top_at": "zone-boundary point k = (0, 0.5, 0)", "distance_to_the_next_valence_band_eV": 0.0}, "structure": {"cell": {"a": 9.842, "b": 4.68, "c": 12.6, "beta": 108.83}, "sites": [["C", "2a", 0.0096, 0.0232, 0.1281], ["C", "2a", 0.0487, 0.5699, 0.6897], ["C", "2a", 0.0699, 0.6898, 0.8066], ["C", "2a", 0.1343, 0.7514, 0.6332], ["C", "2a", 0.3108, 0.5662, 0.102], ["C", "2a", 0.3621, 0.5, 0.3527], ["C", "2a", 0.428, 0.1808, 0.8522], ["C", "2a", 0.457, 0.6772, 0.3021], ["C", "2a", 0.4586, 0.5448, 0.1907], ["H", "2a", 0.0066, 0.6204, 0.9538], ["H", "2a", 0.0285, 0.3027, 0.8855], ["H", "2a", 0.0338, 0.9123, 0.7971], ["H", "2a", 0.0834, 0.3481, 0.6928], ["H", "2a", 0.1111, 0.0485, 0.4633], ["H", "2a", 0.1249, 1.0159, 0.1725], ["H", "2a", 0.1512, 0.2747, 0.3708], ["H", "2a", 0.1622, 0.9144, 0.3578], ["H", "2a", 0.1853, 0.6911, 0.8519], ["H", "2a", 0.2263, 0.48, 0.1314], ["H", "2a", 0.284, 0.7895, 0.0783], ["H", "2a", 0.3097, 0.4499, 0.0265], ["H", "2a", 0.3191, 0.1499, 0.7948], ["H", "2a", 0.3354, 0.3456, 0.6328], ["H", "2a", 0.3456, -0.0158, 0.6174], ["H", "2a", 0.4001, 0.2144, 0.5348], ["H", "2a", 0.4186, 0.8974, 0.2905], ["H", "2a", 0.4332, 0.0848, 0.9326], ["H", "2a", 0.446, 0.4108, 0.865], ["H", "2a", 0.4865, 0.3189, 0.208], ["O", "2a", 0.0742, 0.9708, 0.5824], ["O", "2a", 0.2337, 0.5783, 0.3335], ["O", "2a", 0.2622, 0.6775, 0.647], ["O", "2a", 0.4189, 0.282, 0.4068], ["N", "2a", 0.1055, 0.0784, 0.3796], ["N", "2a", 0.3956, 0.1804, 0.6155]], "relaxed_in": "r²SCAN+rVV10", "starting_structure": "a measured one from the Crystallography Open Database"}, "ground_state": {"method": "r²SCAN+rVV10", "program": "dft", "energy_above_hull_meV_per_atom": 71, "magnetic_order": "none"}, "notes_on_the_results": {"notes": ["Holes, whose edge lies at the zone-boundary point k = (0, 0.5, 0): 5.70 mₑ along a, 9.72 along b and 460 normal to the ab plane, with a harmonic mean of 10.7. Their density-of-states mass, with all bands and valleys, is 12.8 mₑ. Two bands meet at the edge, to within 5 meV."], "on_the_method": {"known_error": "We have no test on crystals of molecules or on bands as narrow as its electrons' and holes', whose masses depend strongly on the functional, and whose real carriers often hop as small polarons."}}, "run_times": {"this_property": ["r²SCAN+rVV10 single point with band energies, 6 runs (70 atoms, 18 k-points): from 8 s (bands at 1 k-point) to 2.8 min (bands at 231 k-points) on 16 vCPUs (Intel Xeon), summing to 10 min.", "BoltzTraP2, band interpolation and Boltzmann transport (70 atoms, 12 bands, 504 irreducible k-points): 5 s on 4 vCPUs (AMD EPYC).", "Together these used 2.8 vCPU-hours."]}}